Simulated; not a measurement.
{"material": "amorphous As₁₅In₉Se₇₆", "family": "selector and phase-change alloys", "design": {"base": "Se", "second": "As", "second_percent": 15, "third": "In", "third_percent": 9, "fourth": null, "fourth_percent": 0}, "nominal_atomic_percent": {"As": 15.0, "In": 9.0, "Se": 76.0}, "method": "One cell of this glass. A learned potential (a NEP) made a melt of about 100 atoms at 1400 K. The DFT code then cooled it on r²SCAN+rVV10's own forces, from 1200 to 300 K at 14 K/ps under 0.3 GPa, at Γ, with large-core PAW datasets, a cutoff of 300 eV, a smearing of 0.15 eV, steps of 10 fs and a loose convergence of the electrons. It then relaxed the atoms and the volume at 0 K, with its usual datasets. One cell's values scatter about the glass's. The load was chosen to bring six trial glasses near their measured densities when a learned potential cooled them. So fast a quench leaves more disorder than a real glass has, and the composition may really crystallise or unmix. The DFT code calculated the cells in r²SCAN+rVV10 at Γ, without spin. A cell counts as relaxed if no force is over 0.15 eV/Å. A learned potential proposes how the ions follow a strain or a field, and directions in which it slides are pinned. That can leave one cell's modulus a fifth too high. The moduli are Voigt's averages, an upper bound. Neighbours are counted within 0.4 Å of the sum of their covalent radii but not across four-membered rings, and their means are over the atoms. The mean bond length averages each kind of bond's median. The formation energy is from the elements' crystals, in the same build and at the same cutoff but on their own k-meshes, with no correction. The electrons' responses are plain r²SCAN's. ε∞ and the Born charges are by perturbation theory, on a shifted 2×2×2 mesh. The spectrum is the DFT code's, of independent electrons on a 2×2×2 mesh, with the empty bands raised by HSE06's shift. Tauc's line is fitted where α is 100,000 to 400,000 per cm. The index is at 1550 nm, from that spectrum alone. The index leaves out the defects' absorption, below the Tauc gap or under 0.25 eV in r²SCAN. From that cut up to the foot of the range of Tauc's fit, or to 0.2 eV above the cut if that is higher, ε₂ is capped by a curve of Tauc's form, (1 − cut/E)², which is scaled to meet the spectrum there, so that ε₂ falls to zero with no step. That shape is a choice. The cut, and the share of ε₂ that the cap keeps, are the whole glass's. A nearly gapless cell's index can be a fifth from the others'.", "check_against_measurements": "None of these values has been checked against measurements.", "atoms_in_the_cell": {"As": 15, "In": 9, "Se": 76}, "density_g_per_cm3": 4.532, "youngs_modulus_gpa": null, "mean_coordination": 2.46, "mean_bond_length_angstrom": 2.476, "formation_energy_ev_per_atom": -0.1, "static_dielectric_constant": 11.303, "refractive_index": 2.74, "tauc_gap_ev": 1.557, "bulk_modulus_gpa": null, "shear_modulus_gpa": null, "electronic_dielectric_constant": 7.963, "hse06_gap_between_levels_at_gamma_ev": 0.67, "failures": [], "structure_relaxed_by_dft": {"cubic_cell_side_angstrom": 14.405, "positions_angstrom": {"As": [[10.883, 5.535, 2.863], [13.909, 12.566, 8.359], [3.015, 14.198, 10.687], [2.134, 2.918, 9.071], [3.336, 2.857, 3.998], [6.708, 3.055, 5.491], [4.397, 10.327, 8.473], [14.148, 0.036, 11.373], [10.346, 12.96, 13.474], [5.18, 11.487, 11.559], [12.124, 9.673, 13.376], [12.03, 8.611, 3.933], [10.035, 1.806, 4.836], [11.079, 10.036, 6.973], [12.246, 7.765, 10.093]], "In": [[6.28, 14.343, 3.231], [8.034, 8.735, 5.484], [4.412, 10.041, 3.463], [6.086, 10.519, 13.866], [14.076, 3.47, 2.534], [2.399, 4.284, 0.38], [2.235, 6.33, 7.477], [7.553, 14.152, 6.829], [6.395, 6.263, 13.655]], "Se": [[2.1, 4.661, 3.035], [10.889, 4.62, 9.495], [7.995, 2.338, 3.538], [6.635, 13.064, 8.94], [8.84, 12.451, 11.659], [14.262, 5.992, 12.72], [1.684, 1.266, 12.134], [1.291, 12.274, 6.736], [11.161, 6.031, 11.342], [7.708, 8.515, 2.193], [3.136, 10.296, 12.031], [11.432, 2.254, 1.757], [1.933, 0.002, 6.04], [10.364, 10.794, 0.141], [12.414, 1.672, 11.728], [8.176, 12.846, 4.602], [7.304, 10.832, 1.735], [14.297, 0.148, 0.172], [13.647, 11.386, 12.628], [7.916, 8.741, 10.57], [3.473, 12.778, 1.184], [8.948, 0.307, 10.907], [13.136, 5.623, 3.593], [0.022, 3.296, 14.38], [3.243, 3.977, 7.285], [0.064, 7.835, 11.292], [0.301, 12.235, 0.161], [4.425, 7.432, 0.575], [6.357, 7.384, 9.491], [9.37, 8.635, 7.788], [7.901, 5.267, 1.081], [4.102, 7.651, 6.285], [5.159, 4.373, 4.188], [6.725, 13.712, 0.65], [10.417, 12.208, 7.77], [0.887, 0.151, 3.95], [11.359, 9.777, 11.059], [3.995, 12.781, 3.489], [9.019, 14.303, 0.586], [0.635, 9.21, 2.08], [14.179, 6.899, 7.081], [10.641, 3.292, 14.161], [1.783, 6.697, 13.959], [7.445, 5.379, 8.961], [5.533, 7.606, 2.673], [4.438, 12.733, 8.136], [2.274, 4.613, 11.002], [2.551, 6.726, 10.181], [13.064, 3.791, 9.054], [10.224, 5.785, 5.174], [10.84, 7.837, 1.995], [0.054, 0.392, 8.975], [4.74, 13.75, 12.296], [5.557, 4.552, 11.936], [3.701, 10.441, 0.74], [8.327, 3.208, 0.004], [7.904, 6.176, 5.016], [10.298, 10.198, 4.629], [13.439, 4.668, 6.911], [12.139, 0.045, 1.321], [5.419, 1.013, 5.713], [2.383, 10.06, 9.761], [9.274, 1.658, 7.081], [13.614, 1.743, 4.421], [6.175, 10.475, 5.441], [2.176, 8.563, 3.728], [3.949, 1.524, 2.005], [13.338, 10.448, 3.109], [2.954, 9.706, 6.63], [12.267, 13.151, 6.685], [4.095, 1.656, 9.56], [7.683, 8.471, 12.964], [7.72, 4.284, 11.059], [10.251, 13.935, 4.151], [11.042, 0.756, 10.009], [4.601, 2.932, 0.201]]}}, "notes_on_the_results": {"why_null": "Values of youngs_modulus_gpa, bulk_modulus_gpa and shear_modulus_gpa that aren't known to be sound are left out."}, "run_times": ["melt and quench on a learned NEP in LAMMPS, and an anneal on PET-MAD-S 1.6, of which only 4 hot melts are used here, 6 runs (100 atoms): 958 to 1,358 s each on 4 vCPUs (AMD EPYC).", "r²SCAN+rVV10 dynamics in the DFT code, for one of a quench's four stages, 16 runs (100 atoms): 183 to 263 s each on one H100.", "r²SCAN+rVV10 relaxation, 4 runs (100 atoms): 160 to 814 s each on 8 vCPUs (AMD EPYC, Intel Xeon).", "r²SCAN optical spectrum and HSE06 levels in the DFT code, 4 runs (100 atoms): 139 to 245 s each on 16 vCPUs (AMD EPYC, Intel Xeon).", "r²SCAN+rVV10 elastic constants in the DFT code, with the ions' moves proposed by the learned potential PET-MAD-S 1.6, 4 runs (100 atoms): 182 to 281 s each on 16 vCPUs (AMD EPYC).", "r²SCAN response to a field in the DFT code, 4 runs (100 atoms): 20 to 27 s each on one H100.", "r²SCAN+rVV10 force constants in the DFT code, along moves proposed by the learned potential PET-MAD-S 1.6, 4 runs (100 atoms): 143 to 233 s each on 16 vCPUs (AMD EPYC)."]}